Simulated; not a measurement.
{"property": "core-level binding energies and their shifts (XPS)", "surface": "hydroxylated α-Al₂O₃(0001), with 15.3 bridging OH per nm²", "species": "AcOH (acetic acid), adsorbed whole. No atom of it is within bonding distance of the surface. It donates 1 hydrogen bond and accepts 2 hydrogen bonds.", "structure_from": "r²SCAN+rVV10 in our DFT code relaxed it, after a search with a learned potential. It's the lowest structure found in which the adsorbate stays whole, and its reactions, which may lead lower, weren't searched for. In that functional it lies at -1.03 eV from the clean slab and the free adsorbate.", "series": ["Core levels after adsorption of the carboxylic acids, RCOOH, on hydroxylated α-Al₂O₃(0001), with 15.3 bridging OH per nm², changing the group R", "Core levels after adsorption of AcOH on hydroxylated crystalline oxides, changing the oxide", "Core levels after adsorption of AcOH on hydroxylated Al₂O₃, changing its form and face", "Core levels after adsorption of AcOH on the metals, nitrides and oxides that meet in selective deposition, changing the surface", "Core levels after adsorption of AcOH on α-Al₂O₃(0001), changing how the surface is ended"], "slab": "The slab was cut from the bulk crystal, with 4 Al–O₃–Al layers, of which the lowest is held. Each outer Al was replaced by three H. Its back is bare and relaxed. Here its cell has 49 Al, 86 O, 25 H and 2 C in all, on 1.37 nm², which makes 0.73 of the added species per nm².", "definition": "A binding energy is the energy that takes one electron out of that atom's core shell, with the other electrons relaxed and the nuclei held, as in the main line of an X-ray photoelectron spectrum (XPS). It counts from the clean face's vacuum level, with the substrate's own lines held where they are on the clean face, as spectra are aligned in practice. A measured spectrum counts from the sample's Fermi level, and so lies several eV lower, so it's the distances between the lines here, the substrate's included, that compare with one. A shift is this line less the other, so that a positive one is a higher binding energy. Its initial-state part is the change in the depth of the shell's Kohn–Sham level without a hole, and its final-state part is the rest, which is negative where the hole is better screened. Satellites, multiplets and vibrations are left out.", "method": "Plane-wave PAW DFT in VASP 6.6.1, in r²SCAN, HSE06 and PBEsol, all on that one structure, with a cutoff of 450 eV, real-space projectors, Gaussian smearing of 0.05 eV, the Γ point, and the Coulomb kernel cut off across the vacuum. The PAW files are Al_GW, O, H and C. Each energy is the difference of two self-consistent total energies, with and without the hole (ΔSCF). The hole is spherical and has no spin, and the rest of the core is frozen. The runs have no spin. The electron leaves the slab. Our own classical correction turns the thin slab, with a hole in every cell, into a thick solid with one hole. It treats the hole as a charge in a layered dielectric (after Komsa and Pasquarello, Phys. Rev. Lett. 110, 095505, 2013), whose permittivity is the slab's own answer to a field in r²SCAN. With a hole the bands' fillings are held, with few or no empty bands, so VASP's warnings of too few bands and of their order are expected. The energy is minimised until a step gains under 3 meV, or for at most 16 steps (twice, if those still gain over 30), in PBEsol from the ground state's orbitals, and then in each other functional from the last one's. That aims at the state which grows out of the ground state, though where the hole pulls an empty level down, electrons can drift into it. Charges are Bader's, from critic2, and count the hole's own. They're only a rough guide to a shift, since a hole makes its atom's basin swell, and the border between two atoms of one element moves easily. So a species' gain of Bader electrons overstates what the hole draws from the slab, most of all where its atom is bonded to the surface. A bond here is a distance within about 0.4 Å of the sum of two covalent radii.", "scale": "The calculation gives only differences, so each functional is made to match one measured line of each element, which no shift depends on: O 1s at 539.9 eV in H2O gas (as given by Ozaki et al., 2016); C 1s at 290.84 eV in CH4 gas (as given by Wang and Chong, 2025); Al 2p3/2 at 72.7 eV from the Fermi level in aluminium (as given by Preobrajenski et al., 2021), with HSE06 made to match r²SCAN on AlCl3 gas instead. ", "known_errors": "Our lab check was on OH, water and small molecules on oxides, half of them on TiO₂. r²SCAN missed 14 measured shifts between two lines of one element in one sample by 0.30 eV on average, or 11% of their mean size (HSE06 by 0.31 eV and PBEsol by 0.29 eV), and by 1.1 at most, and had the right sign in 14 of the 14 of 0.2 eV or more. It missed 4 distances between lines of unlike elements by 0.34 eV on average, or 0.16% (HSE06 by 0.26 eV and PBEsol by 0.53 eV), and by 0.5 at most. That met our own marks. The scale of Al is set in a metallic crystal, and carries over to other materials less well. On such scales r²SCAN's binding energies of gases were off from measurements by -0.1 to +0.1 eV for Sn, -1.2 to -0.3 eV for Ti, -1.1 to -0.3 eV for Cr, +0.3 to +0.4 eV for Fe and +0.2 to +0.9 eV for Co (at most 0.3%), and no other element was tested. A distance between such a line and another element's has that error too, and shifts between like compounds should be surer. On the molecules by which we chose the PAW files, r²SCAN's shifts differed on average from those of all-electron PySCF, whose whole core relaxes, by 0.03 eV for O (2%; 8 molecules; 0.05 eV in the final-state part alone), 0.05 eV for C (1%; 10 molecules; 0.03 eV in the final-state part alone) and 0.15 eV for Al (6%; 6 molecules; 0.09 eV in the final-state part alone). In tests on a few insulators and semiconductors, a line moved by 0.03 eV on average and 0.16 at most with the holes twice as far apart, at the same coverage (21 holes, in PBEsol); by 0.03 eV on average and 0.10 at most with a thicker slab (9 holes, in PBEsol); by 0.01 eV on average and 0.08 at most with a finer k-mesh (15 holes, in PBEsol); by 0.03 eV on average and 0.13 at most with a cutoff of 600 eV and exact projectors (9 holes, in r²SCAN). Between our thin slabs of one compound, the distance of the substrate's own lines from each other varies by up to about 0.4 eV (0.7 in SrTiO₃). No shift of a surface species from a free molecule was checked against measurements, and such a one also has the error of the face's vacuum level. The lines are for this coverage, and include the field of the species in the other cells. In three PBEsol tests outside metals, a quarter of the coverage moved a line by 0.14 to 0.37 eV, or 14 to 27% of the species' change to the vacuum level. A line also depends on its structure: bonds 0.02 Å shorter moved one molecule's Hf 4f by 0.22 eV.", "substrate": {"about": "Its own lines are of a hole on one atom near the clean slab's middle, which is only 4 Å under its outermost atoms, moved by their initial-state shifts to the mean of that element's atoms there.", "binding_energy_eV": {"Al 2p3/2": {"r²SCAN": 77.52, "HSE06": 77.42, "PBEsol": 77.28}, "O 1s": {"r²SCAN": 534.24, "HSE06": 534.16, "PBEsol": 534.34}}, "standard_deviation_of_those_atoms'_levels_in_r²SCAN_eV": {"Al": 0.13, "O": 0.04}, "electronic_permittivity_in_the_slab's_middle_in_r²SCAN": 3.1, "change_of_the_vacuum_level_from_the_clean_face's_in_r²SCAN_eV": 0.0}, "lines": [{"line": "O 1s", "atom": "O1", "which_is": "O in AcOH (which has no bond to the surface), bonded to H and C", "atoms_like_it_with_itself": 1, "bond_lengths_ang": {"H": [1.05], "C": [1.31]}, "hydrogen_bonds": ["donated to O, 1.46 Å from the H"], "height_over_the_clean_face's_outermost_heavy_atom_ang": 2.4, "binding_energy_eV": {"r²SCAN": 537.58, "HSE06": 537.56, "PBEsol": 537.56}, "shifts": [{"from": "the substrate's own line", "eV": {"r²SCAN": 3.34, "HSE06": 3.41, "PBEsol": 3.22}, "initial-state_part_in_r²SCAN_eV": 2.52, "final-state_part_in_r²SCAN_eV": 0.82}, {"from": "free AcOH's O bonded to H and C", "eV": {"r²SCAN": -2.55, "HSE06": -2.58, "PBEsol": -2.58}, "initial-state_part_in_r²SCAN_eV": -1.09, "final-state_part_in_r²SCAN_eV": -1.46}], "in_r²SCAN": {"bader_charge_without_and_with_the_hole_e": [-1.28, -0.74], "species'_gain_of_bader_electrons_with_the_hole": 0.12, "correction_for_the_hole's_images_already_included_eV": 2.57}}, {"line": "C 1s", "atom": "C2", "which_is": "C in AcOH (which has no bond to the surface), bonded to 2 O and C", "atoms_like_it_with_itself": 1, "bond_lengths_ang": {"O": [1.23, 1.31], "C": [1.5]}, "height_over_the_clean_face's_outermost_heavy_atom_ang": 3.1, "rerun": "So r²SCAN and HSE06 were run again from r²SCAN's own ground state, which stops sooner, with less of that transfer, and those are the values here. Where a transfer is real, the first value may be the better one. PBEsol's correction for the images takes the new dipole too. At first r²SCAN gave 293.21 eV.", "doubt": "Its energy was slow to settle, probably as electrons drifted into a level that the hole pulls down. So every functional's value may include some or all of that transfer, and a measured line may be split, or lie higher. ", "binding_energy_eV": {"r²SCAN": 293.65, "HSE06": 293.88, "PBEsol": 293.48}, "shifts": [{"from": "free AcOH's C bonded to 2 O and C", "eV": {"r²SCAN": -1.61, "HSE06": -1.6, "PBEsol": -1.69}, "initial-state_part_in_r²SCAN_eV": -0.37, "final-state_part_in_r²SCAN_eV": -1.24}], "in_r²SCAN": {"bader_charge_without_and_with_the_hole_e": [1.65, 0.46], "species'_gain_of_bader_electrons_with_the_hole": 0.17, "correction_for_the_hole's_images_already_included_eV": 2.6}}, {"line": "O 1s", "atom": "O3", "which_is": "O in AcOH (which has no bond to the surface), bonded to C", "atoms_like_it_with_itself": 1, "bond_lengths_ang": {"C": [1.23]}, "hydrogen_bonds": ["accepted from O, 2.00 Å from the H", "accepted from O, 1.95 Å from the H"], "height_over_the_clean_face's_outermost_heavy_atom_ang": 2.5, "binding_energy_eV": {"r²SCAN": 536.64, "HSE06": 536.61, "PBEsol": 536.69}, "shifts": [{"from": "the substrate's own line", "eV": {"r²SCAN": 2.4, "HSE06": 2.45, "PBEsol": 2.35}, "initial-state_part_in_r²SCAN_eV": 1.63, "final-state_part_in_r²SCAN_eV": 0.77}, {"from": "free AcOH's O bonded to C", "eV": {"r²SCAN": -1.55, "HSE06": -1.59, "PBEsol": -1.57}, "initial-state_part_in_r²SCAN_eV": -0.38, "final-state_part_in_r²SCAN_eV": -1.17}], "in_r²SCAN": {"bader_charge_without_and_with_the_hole_e": [-1.24, -0.7], "species'_gain_of_bader_electrons_with_the_hole": 0.1, "correction_for_the_hole's_images_already_included_eV": 2.62}}, {"line": "C 1s", "atom": "C4", "which_is": "C in AcOH (which has no bond to the surface), bonded to 3 H and C", "atoms_like_it_with_itself": 1, "bond_lengths_ang": {"H": [1.09, 1.09, 1.09], "C": [1.5]}, "height_over_the_clean_face's_outermost_heavy_atom_ang": 4.5, "binding_energy_eV": {"r²SCAN": 290.4, "HSE06": 290.45, "PBEsol": 290.36}, "shifts": [{"from": "free AcOH's C bonded to 3 H and C", "eV": {"r²SCAN": -1.17, "HSE06": -1.16, "PBEsol": -1.2}, "initial-state_part_in_r²SCAN_eV": -0.4, "final-state_part_in_r²SCAN_eV": -0.77}], "in_r²SCAN": {"bader_charge_without_and_with_the_hole_e": [-0.01, -1.1], "species'_gain_of_bader_electrons_with_the_hole": 0.07, "correction_for_the_hole's_images_already_included_eV": 2.83}}], "agreement_of_the_functionals": {"shifts_whose_sign_they_agree_on": 6, "shifts_whose_sign_they_disagree_on": 0, "their_mean_span": "0.08 eV, or 4% of the shifts' mean size"}, "clean_face's_top_atoms'_binding_energies_in_r²SCAN_eV": ["O bonded to H and 2 Al, 0.0 Å deep: 535.89", "O bonded to 4 Al, 2.2 Å deep: 534.48"], "structure": {"about": "In Å, with z along the outward normal. The atoms with lines are numbered, and the rest of the species and the slab's nearest atoms follow.", "cell_ang": [[12.576, 0.0, 0.0], [-6.288, 10.891, 0.0], [0.0, 0.0, 22.0]], "atoms": ["O1 0.00 0.00 0.00", "C2 -0.97 0.61 0.65", "O3 -1.77 1.37 0.12", "C4 -1.01 0.27 2.11", "H -1.14 -0.81 2.23", "H -1.82 0.80 2.60", "H -0.05 0.53 2.57", "H -0.01 0.30 -1.01", "O 0.13 0.65 -2.42", "H -2.37 0.59 -1.56", "H 0.87 1.29 -2.44", "H -1.44 2.42 -1.54", "H -0.25 -2.26 -1.59", "Al 0.50 -0.89 -3.35", "H 2.20 -1.15 -1.57", "O -0.63 -1.99 -2.43", "O -2.47 0.23 -2.45", "O -1.56 2.66 -2.47", "O 2.03 -1.35 -2.48", "Al -1.32 1.19 -3.66", "O 2.95 1.10 -2.44", "H 3.33 0.82 -1.60", "H -3.66 2.82 -2.41", "O 1.13 3.31 -2.48", "H 1.28 3.55 -1.56"]}, "run_times": ["the ground state of a slab in VASP, in PBEsol and then r²SCAN and then HSE06, with its answer to a field (162 atoms): 1,151 s on 16 vCPUs (AMD EPYC).", "a core hole of a slab in VASP, in PBEsol and then r²SCAN and then HSE06, 4 runs (162 atoms): 663 to 1,716 s each on 16 vCPUs (AMD EPYC, Intel Xeon).", "a core hole of a slab in VASP, in r²SCAN and then HSE06 (162 atoms): 1,391 s on 16 vCPUs (AMD EPYC)."]}